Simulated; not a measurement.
{"property": "hyperfine couplings of a paramagnetic defect, as ESR and ENDOR would see them", "host": "rutile TiO₂", "formula": "TiO2", "defect": "vanadium (V, which isn't a vacancy) on a site of Ti", "symbol": "V_Ti", "charge": 0, "spin_S": "1/2", "method": "Every coupling is calculated by DFT, and not measured, in the plane-wave PAW program VASP 6.6.1 (a patched build), with the tensors as in Szász, Hornos, Marsman and Gali (Phys. Rev. B 88, 075202). Each is under its method's name: the screened hybrid HSE06; DD-PBE0, an unscreened hybrid with a share of 1/ε∞ = 0.143 of exact exchange (with ε∞ from r²SCAN in our DFT code); the meta-GGA r²SCAN; or the GGA PBEsol. With less exact exchange a trapped carrier tends to spread further. The cell has 144 sites, on r²SCAN's lattice from our DFT code, with the Γ point alone, a cutoff of 400 eV and the PAW files O, Ti_sv and V_pv. The starting structure and the spin came from an earlier search over sites, shapes and spins, in r²SCAN and HSE06 in our DFT code. HSE06 relaxed it at that spin, aiming at forces under 0.05 eV/Å. Each method was then made self-consistent at that one structure and spin, from HSE06's orbitals. The contact term includes VASP's perturbative term for the core's polarisation at O, Ti and V, which VASP finds with a GGA's potential in every method. The calculation is scalar-relativistic, with no spin–orbit coupling, and so has no g shift and no orbital term. It has no vibrations either. Nuclear spins, moments and abundances are from EasySpin's table, after Stone (IAEA INDC(NDS)-0658 and 0650). For V the quadrupole moment is from Stone's later table (INDC(NDS)-0833).", "lab_check": "For transition-metal guests' own nuclei, the method missed its check against 28 measured couplings: HSE06's median error in a coupling's size was 39%, with 8 within 30%. DD-PBE0's was 39%, r²SCAN's 51% and PBEsol's 48%. Even the 16 d³ and d⁵ ions of V to Fe, which have little orbital moment, were all too small in size in HSE06, by 30 to 57%. The 5 d⁷ and d⁸ ions of Co, Ni and Cu, whose orbital term is left out, were all too large, by 15 to 216%. For nuclei other than transition-metal guests' own, the method passed its check against 73 measured couplings of 45 centres: HSE06's median error in a coupling's size was 7%, with 65 within 30%. DD-PBE0's was 7%, r²SCAN's 10% and PBEsol's 19%. HSE06's median error in 16 measured quadrupole couplings' sizes was 8%, and 58 of 71 centres had the point group of their source's model. Signs weren't checked, and many of the measured values were read from abstracts or from others' tables. Another 8 measured centres have no finished calculation. This centre was among the measured ones, and HSE06's error in size was -23% for the coupling of V that it puts at 330 MHz. Its source's model has the point group D2h, so this structure isn't quite the measured one.", "known_error": "In tests in HSE06 on a few centres, the largest coupling of the atom with the most spin changed by up to 7% in a cell twice as large (5 centres, in SiC, AlN, Si₃N₄ and HfO₂), by up to 3% with a higher cutoff and finer grids (9 centres), and by under 1% when relaxed further (10). In the first two of those tests, weaker couplings changed by up to 11% and 6%. All of those were at the Γ point. For five more centres in smaller cells of InGaZnO₄, In₂O₃ and ZnO, three of them at a mean-value point, the higher cutoff and finer grids changed none by over 4%. In narrower gaps the spin reaches further, and the errors are larger: for Se⁺ in Si, in PBEsol, 512 sites on a mesh changed the nearest Si's coupling by about 20%, and a weaker one by over a factor of two. Each PAW file was tested on a few small radicals or free ions, against all-electron X2C in PySCF in the same functional, with the coupling's operator by our own code. Each isotope below has VASP's error in a for the worst test with s-like spin, and for the worst with pure p or d spin, whose a comes from polarisation alone, where there was such a test. Those errors are percentages of the all-electron HSE06 value, and a positive one lies on the side away from zero. With p or d spin, much of r²SCAN's and PBEsol's difference from HSE06 in a is this error in the core's treatment, so b and the atoms' spins compare the functionals more fairly. The field gradients weren't tested in that way. Quadrupole couplings of B, Zn, Ga, Ge and In may be somewhat off. Searching 47 defects again, with three times the random moves, found a state that was over 0.1 eV lower at 5 of their 154 stable charges (3%), all in oxides.", "definitions": "Couplings are for H = S·A·I, with the state's whole spin S, and include the sign of the isotope's magnetic moment. The isotropic part a is the contact term. The axial part b is half of the dipolar principal value of largest size, so an axial tensor has a + 2b along its axis and a − b across it. At g = 2, 28.0 MHz splits a line by 1 mT. Vzz is the electric field gradient's principal value of largest size, and η is |Vxx − Vyy|/|Vzz|. In the methods other than HSE06, b and Vzz are from the principal values whose axes lie nearest to HSE06's. An atom's spin is the net spin, in electrons, of all the space that is nearer to it than to any other atom, so a vacancy's is shared among its neighbours. The parts by angular momentum are those within its PAW sphere, which misses much of a diffuse orbital and can take in some of a neighbour's. Places are in Å from the defect's middle. They and the axes are in the Cartesian frame of the primitive cell below. A small v is a vacancy.", "notes": ["Spin lies in the d shell of V. Except in high-spin d⁵ and octahedral d³, the missing orbital term can change its couplings by up to a factor of three, or even their sign."], "structure_in_HSE06": {"in_words": "One V lies on a 6-fold site of Ti, with 6 O at 1.73 to 2.16 Å.", "atoms_as_element_x_y_z_spin": ["V 0.00 0.00 0.00 0.98", "O -1.23 1.22 0.00 -0.05", "O 1.02 0.76 1.48 0.01", "O 1.02 0.76 -1.48 0.01", "O -0.77 -1.03 1.48 0.01", "O -0.77 -1.03 -1.48 0.01", "O 1.52 -1.53 0.00 0.00"]}, "spin_on_all_atoms_by_element": {"HSE06": {"O": -0.02, "Ti": 0.04, "V": 0.98}, "DD-PBE0": {"O": -0.01, "Ti": 0.06, "V": 0.95}, "r²SCAN": {"O": -0.03, "Ti": 0.09, "V": 0.95}, "PBEsol": {"O": -0.01, "Ti": 0.17, "V": 0.84}}, "isotopes": {"⁵¹V": {"I": "7/2", "γ/2π_MHz/T": 11.213, "Q_barn": -0.052, "natural_abundance_percent": 99.75, "tests_on_radicals": {"with pure d spin": {"all_electron_a_in_HSE06_MHz": -278, "VASP's_error_percent": {"HSE06": 1, "PBEsol": 5}}}}, "¹⁷O": {"I": "5/2", "γ/2π_MHz/T": -5.774, "Q_barn": -0.0256, "natural_abundance_percent": 0.038, "tests_on_radicals": {"with s-like spin": {"all_electron_a_in_HSE06_MHz": -275, "VASP's_error_percent": {"HSE06": 3, "r²SCAN": 15, "PBEsol": 6}}, "with pure p spin": {"all_electron_a_in_HSE06_MHz": -58.8, "VASP's_error_percent": {"HSE06": 5, "r²SCAN": 69, "PBEsol": 19}}, "VASP's_error_in_b_in_HSE06_percent": 2}}, "⁴⁷Ti": {"I": "5/2", "γ/2π_MHz/T": -2.404, "Q_barn": 0.302, "natural_abundance_percent": 7.44, "tests_on_radicals": {"with pure d spin": {"all_electron_a_in_HSE06_MHz": 54.8, "VASP's_error_percent": {"HSE06": 21, "r²SCAN": -7}}, "with s-like spin": {"all_electron_a_in_HSE06_MHz": -40.1, "VASP's_error_percent": {"HSE06": -18, "r²SCAN": 28, "PBEsol": -20}}, "VASP's_error_in_b_in_HSE06_percent": 6}}}, "about_the_shells": "No symmetry was imposed on the runs. The approximate point group has those of the crystal's operations that keep the nearby atoms within 0.07 Å (0.2 Å in a flexible network, if its bonds match), and the main spins and their couplings within 15%, in HSE06 or on a mesh if one was run. Spins and tensors are averaged over it, since the supercell and its k-point often have less symmetry than the defect. Where they split like nuclei by more than that, the group found is too low. A shell is the nuclei of one element that lie about as far from the defect's middle and whose principal values match within about 5% of the largest, by symmetry or by chance. Its values are their mean, and its place, neighbours and axis are those of one of them. Only the defect's own atoms, those with the most spin and the most strongly coupled are given, and none that lies nearly as close to the defect's image in the next cell. The values are for one frozen structure, whose spin can be gathered on fewer atoms than ESR finds. A real centre that hops or tunnels between like distortions shows their average, and one on another of the host's sites may differ.", "approximate_point_group": "C2v", "shells": [{"nucleus": "⁵¹V", "count": 1, "role": "the defect's own and the one with the most spin in HSE06", "place_Å": "0.00 0.00 0.00", "neighbours": "6 O at 1.73 to 2.16 Å", "spin_on_each_atom": {"HSE06": 0.981, "DD-PBE0": 0.954, "r²SCAN": 0.946, "PBEsol": 0.837}, "spin_in_its_sphere_in_HSE06": {"s": 0.008, "p": 0.008, "d": 0.969}, "isotropic_a_MHz": {"HSE06": -111, "DD-PBE0": -103, "PBEsol": -75.4}, "core's_part_of_a_in_HSE06_MHz": -251, "axial_b_MHz": {"HSE06": -109, "DD-PBE0": -104, "r²SCAN": -96.5, "PBEsol": -87.1}, "principal_values_in_HSE06_MHz": [-330, -23.6, 20.3], "axis_of_b_in_HSE06": "0.71 -0.71 0.00", "quadrupole_coupling_eQVzz/h_MHz": {"HSE06": -9.89, "DD-PBE0": -8.9, "r²SCAN": -8.03, "PBEsol": -6.16}, "η_in_HSE06": 0.02}, {"nucleus": "¹⁷O", "count": 1, "place_Å": "-1.23 1.22 0.00", "from_the_nearest_atom_with_the_most_spin_Å": 1.73, "neighbours": "1 V at 1.73 Å and 2 Ti at 2.11 to 2.12 Å", "spin_on_each_atom": {"HSE06": -0.054, "DD-PBE0": -0.05, "r²SCAN": -0.059, "PBEsol": -0.041}, "spin_in_its_sphere_in_HSE06": {"s": -0.002, "p": -0.054}, "isotropic_a_MHz": {"HSE06": 9.77, "DD-PBE0": 7.54, "r²SCAN": 11.5, "PBEsol": 5.29}, "core's_part_of_a_in_HSE06_MHz": -8.94, "axial_b_MHz": {"HSE06": 2.83, "DD-PBE0": 2.69, "r²SCAN": 2.53, "PBEsol": 2.34}, "principal_values_in_HSE06_MHz": [15.4, 8.09, 5.78], "axis_of_b_in_HSE06": "0.71 0.71 0.00", "quadrupole_coupling_eQVzz/h_MHz": {"HSE06": 1.23, "DD-PBE0": 1.02, "r²SCAN": 0.96, "PBEsol": 0.66}, "η_in_HSE06": 0.69}, {"nucleus": "¹⁷O", "count": 4, "place_Å": "-0.77 -1.03 -1.48", "from_the_nearest_atom_with_the_most_spin_Å": 1.96, "neighbours": "2 Ti at 1.90 to 1.98 Å and 1 V at 1.96 Å", "spin_on_each_atom": {"HSE06": 0.012, "DD-PBE0": 0.013, "r²SCAN": 0.012, "PBEsol": 0.014}, "spin_in_its_sphere_in_HSE06": {"s": -0.001}, "isotropic_a_MHz": {"HSE06": 3.66, "DD-PBE0": 3.48, "r²SCAN": 1.18, "PBEsol": 3.9}, "core's_part_of_a_in_HSE06_MHz": 0.2, "axial_b_MHz": {"HSE06": -3.84, "DD-PBE0": -3.83, "r²SCAN": -3.6, "PBEsol": -3.68}, "principal_values_in_HSE06_MHz": [8.56, 6.45, -4.03], "axis_of_b_in_HSE06": "0.57 0.64 -0.51", "quadrupole_coupling_eQVzz/h_MHz": {"HSE06": -1.95, "DD-PBE0": -1.83, "r²SCAN": -1.73, "PBEsol": -1.66}, "η_in_HSE06": 0.81}, {"nucleus": "⁴⁷Ti", "count": 2, "place_Å": "0.09 -0.14 -2.92", "from_the_nearest_atom_with_the_most_spin_Å": 2.92, "neighbours": "6 O at 1.90 to 2.01 Å", "spin_on_each_atom": {"HSE06": 0.005, "DD-PBE0": 0.008, "r²SCAN": 0.012, "PBEsol": 0.026}, "spin_in_its_sphere_in_HSE06": {"s": 0.001, "d": 0.004}, "isotropic_a_MHz": {"HSE06": -5.4, "DD-PBE0": -5.6, "r²SCAN": -6.01, "PBEsol": -5.41}, "core's_part_of_a_in_HSE06_MHz": 0.19, "axial_b_MHz": {"HSE06": 0.19, "DD-PBE0": 0.14, "r²SCAN": 0.07, "PBEsol": -0.19}, "principal_values_in_HSE06_MHz": [-5.73, -5.46, -5.01], "axis_of_b_in_HSE06": "0.71 0.71 0.00", "quadrupole_coupling_eQVzz/h_MHz": {"HSE06": -19.9, "DD-PBE0": -18.9, "r²SCAN": -18.6, "PBEsol": -16.4}, "η_in_HSE06": 0.47}, {"nucleus": "⁴⁷Ti", "count": 4, "place_Å": "-2.17 -2.44 -1.47", "from_the_nearest_atom_with_the_most_spin_Å": 3.58, "neighbours": "6 O at 1.94 to 1.98 Å", "spin_on_each_atom": {"HSE06": 0.006, "DD-PBE0": 0.008, "r²SCAN": 0.011, "PBEsol": 0.015}, "spin_in_its_sphere_in_HSE06": {"s": 0.001, "p": 0.001, "d": 0.006}, "isotropic_a_MHz": {"HSE06": -2.11, "DD-PBE0": -2.34, "r²SCAN": -2.81, "PBEsol": -2.83}, "core's_part_of_a_in_HSE06_MHz": 0.36, "axial_b_MHz": {"HSE06": -0.29, "DD-PBE0": -0.33, "r²SCAN": -0.34, "PBEsol": -0.41}, "principal_values_in_HSE06_MHz": [-2.69, -1.82, -1.8], "axis_of_b_in_HSE06": "0.69 0.69 0.22", "quadrupole_coupling_eQVzz/h_MHz": {"HSE06": -18.1, "DD-PBE0": -17.3, "r²SCAN": -17.2, "PBEsol": -15.4}, "η_in_HSE06": 0.38}, {"nucleus": "¹⁷O", "count": 1, "place_Å": "1.52 -1.53 0.00", "from_the_nearest_atom_with_the_most_spin_Å": 2.16, "neighbours": "2 Ti at 1.89 Å and 1 V at 2.16 Å", "spin_on_each_atom": {"HSE06": -0.003, "DD-PBE0": -0.003, "r²SCAN": -0.004, "PBEsol": -0.003}, "spin_in_its_sphere_in_HSE06": {"p": -0.005}, "isotropic_a_MHz": {"HSE06": 0.64, "DD-PBE0": 0.44, "r²SCAN": 0.75, "PBEsol": 0.54}, "core's_part_of_a_in_HSE06_MHz": -0.75, "axial_b_MHz": {"HSE06": -0.34, "DD-PBE0": -0.36, "r²SCAN": -0.24, "PBEsol": -0.33}, "principal_values_in_HSE06_MHz": [1.15, 0.8, -0.04], "axis_of_b_in_HSE06": "0.71 -0.71 0.00", "quadrupole_coupling_eQVzz/h_MHz": {"HSE06": -1.87, "DD-PBE0": -1.78, "r²SCAN": -1.69, "PBEsol": -1.69}, "η_in_HSE06": 0.61}, {"nucleus": "¹⁷O", "count": 4, "place_Å": "-3.57 -3.84 1.47", "from_the_nearest_atom_with_the_most_spin_Å": 5.45, "neighbours": "3 Ti at 1.93 to 2.00 Å", "spin_on_each_atom": {"HSE06": 0.0, "DD-PBE0": 0.0, "r²SCAN": 0.0, "PBEsol": 0.0}, "isotropic_a_MHz": {"HSE06": -0.94, "DD-PBE0": -1.18, "r²SCAN": -1.24, "PBEsol": -1.45}, "core's_part_of_a_in_HSE06_MHz": -0.05, "axial_b_MHz": {"HSE06": -0.05, "DD-PBE0": -0.03, "r²SCAN": 0.0, "PBEsol": 0.03}, "principal_values_in_HSE06_MHz": [-1.03, -0.91, -0.87], "quadrupole_coupling_eQVzz/h_MHz": {"HSE06": 1.65, "DD-PBE0": 1.39, "r²SCAN": 1.3, "PBEsol": 0.96}, "η_in_HSE06": 0.91}, {"nucleus": "¹⁷O", "count": 4, "place_Å": "-0.76 -1.03 -4.43", "from_the_nearest_atom_with_the_most_spin_Å": 4.62, "neighbours": "3 Ti at 1.91 to 2.02 Å", "spin_on_each_atom": {"HSE06": 0.0, "DD-PBE0": 0.0, "r²SCAN": 0.0, "PBEsol": 0.001}, "isotropic_a_MHz": {"HSE06": -0.3, "DD-PBE0": -0.31, "r²SCAN": -0.27, "PBEsol": -0.06}, "core's_part_of_a_in_HSE06_MHz": 0.03, "axial_b_MHz": {"HSE06": -0.2, "DD-PBE0": -0.21, "r²SCAN": -0.21, "PBEsol": -0.23}, "principal_values_in_HSE06_MHz": [-0.7, -0.13, -0.08], "axis_of_b_in_HSE06": "-0.03 0.10 0.99", "quadrupole_coupling_eQVzz/h_MHz": {"HSE06": 1.66, "DD-PBE0": 1.41, "r²SCAN": 1.31, "PBEsol": 0.98}, "η_in_HSE06": 0.88}], "agreement_between_methods": {"about": "Each is against HSE06. The overlap is 1 − Σ|s − s′|/Σ(|s| + |s′|) over all atoms, and is 1 where their spins are the same. The counts and the mean are over the shells above that have a principal value of 5 MHz or more in HSE06, and the mean is of the changes' sizes, in the principal value whose axis lies nearest to that of HSE06's largest.", "DD-PBE0": {"overlap_of_the_atoms'_spins": 0.97, "shells_with_the_same_sign_of_a": "4 of 4", "same_strongest_shell": true, "mean_change_in_the_largest_principal_value_percent": 6}, "r²SCAN": {"overlap_of_the_atoms'_spins": 0.96, "shells_with_the_same_sign_of_a": "4 of 4", "same_strongest_shell": true, "mean_change_in_the_largest_principal_value_percent": 14}, "PBEsol": {"overlap_of_the_atoms'_spins": 0.87, "shells_with_the_same_sign_of_a": "4 of 4", "same_strongest_shell": true, "mean_change_in_the_largest_principal_value_percent": 16}}, "host_crystal": {"space_group": "P4_2/mnm", "primitive_cell_Å": ["0.0000 0.0000 2.9532", "4.5962 0.0000 0.0000", "0.0000 4.5962 0.0000"], "supercell_matrix": [[3, 0, 2], [-3, 2, 0], [-3, 0, 2]], "nearest_image_Å": 12.8}, "run_times": ["a rough start in PBEsol or PBEsol+U, an HSE06 relaxation, and the couplings in HSE06 and then in the three other methods, in VASP (144 atoms): 7,100 s on 16 vCPUs (AMD EPYC)."]}